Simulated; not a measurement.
{"series": "Binding of C₆H₁₂NO₄⁻, to give M(III) with 1 × bicinate, at a net charge of +2", "what_changes": "the element M", "about": "These values are gathered from the members' own records, and the series may have further members that aren't given here. A pair of members is compared in the methods that have both. The methods disagree on it if two put it in opposite orders, each by more than any stated margin, and it's otherwise too close to tell if one is within that margin. Signs are counted likewise. A percentage is null where the mean size is within the margin. Agreement between methods doesn't show that they're right.", "quantities": [{"quantity": "log₁₀ K of binding, with 12 outer waters", "methods_and_checks": ["Single points in def2-TZVPD and SMD water, with any CCSD(T) in a local approximation (DLPNO) and near its basis limit, on B3LYP-D4's structures and vibrations of the lowest forms that a learned potential proposed, at 25 °C. Any CCSD(T) has ωB97M-V's outer waters. All methods share their arrangements, which scatter by about 6 kJ/mol a solute, so small differences between members may be chance. Against 553 binding constants that were measured, or follow from measured constants, ωB97M-V's values with 12 outer waters were 2.5 powers of ten off on average (50% of their mean size), with a mean error of +1.8. The other methods' average misses were: PBE0-D3(BJ) 3.3, r²SCAN-D4 2.9, CCSD(T) 2.5 (on 131). Between like-charged cases that differ only in the ion or the ligand, the 2741 changes were off by 67% of their measured mean size, and 92% of the 1754 of a power of ten or more had the right sign. Within one oxidation state, the 2708 changes were off by 67% of their measured mean size, and 92% of the 1736 of a power of ten or more had the right sign. The check of ωB97M-V, whose marks were 2 powers of ten, 50% and 85%, was missed."], "members": [{"member": "Al", "note": "[Al(H₂O)₆]³⁺ + C₆H₁₂NO₄⁻ ⇌ [Al(C₆H₁₃NO₄)(OH)(H₂O)₄]²⁺ + H₂O.", "ωB97M-V": 10.3, "PBE0-D3(BJ)": 10.8, "r²SCAN-D4": 11.1}, {"member": "Fe", "note": "[Fe(H₂O)₆]³⁺ + C₆H₁₂NO₄⁻ ⇌ [Fe(C₆H₁₂NO₄)(H₂O)₂]²⁺ + 4 H₂O.", "ωB97M-V": 11.8, "PBE0-D3(BJ)": 14.8, "r²SCAN-D4": 13.5}, {"member": "Ga", "note": "[Ga(H₂O)₆]³⁺ + C₆H₁₂NO₄⁻ ⇌ [Ga(C₆H₁₂NO₄)(H₂O)₂]²⁺ + 4 H₂O.", "ωB97M-V": 11.7, "PBE0-D3(BJ)": 14.1, "r²SCAN-D4": 12.2}, {"member": "Ru", "note": "[Ru(H₂O)₆]³⁺ + C₆H₁₂NO₄⁻ ⇌ [Ru(C₆H₁₂NO₄)(H₂O)₂]²⁺ + 4 H₂O.", "ωB97M-V": 17.1, "PBE0-D3(BJ)": 19.7, "r²SCAN-D4": 19.6}, {"member": "In", "note": "[In(H₂O)₆]³⁺ + C₆H₁₂NO₄⁻ ⇌ [In(C₆H₁₂NO₄)(H₂O)₃]²⁺ + 3 H₂O.", "ωB97M-V": 11.1, "PBE0-D3(BJ)": 10.4, "r²SCAN-D4": 11.1}, {"member": "Ce", "note": "[Ce(H₂O)₈]³⁺ + C₆H₁₂NO₄⁻ ⇌ [Ce(C₆H₁₂NO₄)(H₂O)₄]²⁺ + 4 H₂O.", "ωB97M-V": 8.4, "PBE0-D3(BJ)": 10.4, "r²SCAN-D4": 8.6}], "agreement": {"margin": 0.5, "all methods": {"on_each_member's_sign": {"agree": 6, "disagree": 0}, "on_each_pair's_order": {"agree": 11, "disagree": 0, "too_close_to_tell": 4}}, "PBE0-D3(BJ) against ωB97M-V": {"on_each_member's_sign": {"agree": 6, "disagree": 0}, "on_each_pair's_order": {"agree": 11, "disagree": 0, "too_close_to_tell": 4}, "mean_difference": 1.63, "mean_absolute_difference_as_percent_of_the_mean_size": 15.9, "mean_absolute_difference_in_changes_between_members_as_percent_of_their_mean_size": 51.9}, "r²SCAN-D4 against ωB97M-V": {"on_each_member's_sign": {"agree": 6, "disagree": 0}, "on_each_pair's_order": {"agree": 13, "disagree": 0, "too_close_to_tell": 2}, "mean_difference": 0.95, "mean_absolute_difference_as_percent_of_the_mean_size": 8.1, "mean_absolute_difference_in_changes_between_members_as_percent_of_their_mean_size": 35.6}}}, {"quantity": "log₁₀ K of binding, with no outer waters", "methods_and_checks": ["Single points in def2-TZVPD and SMD water, with any CCSD(T) in a local approximation (DLPNO) and near its basis limit, on B3LYP-D4's structures and vibrations of the lowest forms that a learned potential proposed, at 25 °C. Each species' form was chosen by ωB97M-V, allowing for outer waters, and so needn't be its lowest without them, or in another method. Against 553 binding constants that were measured, or follow from measured constants, ωB97M-V's values with no outer waters were 9.3 powers of ten off on average (185% of their mean size), with a mean error of +9.3. The other methods' average misses were: PBE0-D3(BJ) 10.0, r²SCAN-D4 10.1, LC-ωPBE-D3(BJ) 10.4, CCSD(T) 9.1 (on 188). Between like-charged cases that differ only in the ion or the ligand, the 2741 changes were off by 121% of their measured mean size, and 93% of the 1754 of a power of ten or more had the right sign. Within one oxidation state, the 2708 changes were off by 120% of their measured mean size, and 93% of the 1736 of a power of ten or more had the right sign. The check of ωB97M-V, whose marks were 2 powers of ten, 50% and 85%, was missed."], "members": [{"member": "Al", "note": "[Al(H₂O)₆]³⁺ + C₆H₁₂NO₄⁻ ⇌ [Al(C₆H₁₃NO₄)(OH)(H₂O)₄]²⁺ + H₂O.", "ωB97M-V": 19.9, "PBE0-D3(BJ)": 20.2, "r²SCAN-D4": 20.2, "LC-ωPBE-D3(BJ)": 20.2}, {"member": "Fe", "note": "[Fe(H₂O)₆]³⁺ + C₆H₁₂NO₄⁻ ⇌ [Fe(C₆H₁₂NO₄)(H₂O)₂]²⁺ + 4 H₂O.", "ωB97M-V": 26.7, "PBE0-D3(BJ)": 27.3, "r²SCAN-D4": 27.1, "LC-ωPBE-D3(BJ)": 29.8}, {"member": "Ga", "note": "[Ga(H₂O)₆]³⁺ + C₆H₁₂NO₄⁻ ⇌ [Ga(C₆H₁₂NO₄)(H₂O)₂]²⁺ + 4 H₂O.", "ωB97M-V": 25.0, "PBE0-D3(BJ)": 24.7, "r²SCAN-D4": 23.1, "LC-ωPBE-D3(BJ)": 27.5}, {"member": "Ru", "note": "[Ru(H₂O)₆]³⁺ + C₆H₁₂NO₄⁻ ⇌ [Ru(C₆H₁₂NO₄)(H₂O)₂]²⁺ + 4 H₂O.", "ωB97M-V": 32.4, "PBE0-D3(BJ)": 33.0, "r²SCAN-D4": 33.1, "LC-ωPBE-D3(BJ)": 34.1}, {"member": "In", "note": "[In(H₂O)₆]³⁺ + C₆H₁₂NO₄⁻ ⇌ [In(C₆H₁₂NO₄)(H₂O)₃]²⁺ + 3 H₂O.", "ωB97M-V": 22.5, "PBE0-D3(BJ)": 21.7, "r²SCAN-D4": 21.7, "LC-ωPBE-D3(BJ)": 23.3}, {"member": "Ce", "note": "[Ce(H₂O)₈]³⁺ + C₆H₁₂NO₄⁻ ⇌ [Ce(C₆H₁₂NO₄)(H₂O)₄]²⁺ + 4 H₂O.", "ωB97M-V": 13.4, "PBE0-D3(BJ)": 13.6, "r²SCAN-D4": 12.6, "LC-ωPBE-D3(BJ)": 15.3}], "agreement": {"margin": 0.5, "all methods": {"on_each_member's_sign": {"agree": 6, "disagree": 0}, "on_each_pair's_order": {"agree": 15, "disagree": 0}}, "PBE0-D3(BJ) against ωB97M-V": {"on_each_member's_sign": {"agree": 6, "disagree": 0}, "on_each_pair's_order": {"agree": 15, "disagree": 0}, "mean_difference": 0.1, "mean_absolute_difference_as_percent_of_the_mean_size": 2.0, "mean_absolute_difference_in_changes_between_members_as_percent_of_their_mean_size": 8.3}, "r²SCAN-D4 against ωB97M-V": {"on_each_member's_sign": {"agree": 6, "disagree": 0}, "on_each_pair's_order": {"agree": 15, "disagree": 0}, "mean_difference": -0.35, "mean_absolute_difference_as_percent_of_the_mean_size": 3.5, "mean_absolute_difference_in_changes_between_members_as_percent_of_their_mean_size": 15.0}, "LC-ωPBE-D3(BJ) against ωB97M-V": {"on_each_member's_sign": {"agree": 6, "disagree": 0}, "on_each_pair's_order": {"agree": 15, "disagree": 0}, "mean_difference": 1.72, "mean_absolute_difference_as_percent_of_the_mean_size": 7.4, "mean_absolute_difference_in_changes_between_members_as_percent_of_their_mean_size": 16.4}}}, {"quantity": "the product's shortest bond from the centre to that ligand, in Å", "methods_and_checks": ["B3LYP-D4 in C-PCM water, with no outer waters. Each species' form was chosen by ωB97M-V, allowing for outer waters, and so needn't be its lowest without them, or in another method."], "members": [{"member": "Al", "note": "In [Al(C₆H₁₃NO₄)(OH)(H₂O)₄]²⁺.", "B3LYP-D4": 1.879}, {"member": "Fe", "note": "In [Fe(C₆H₁₂NO₄)(H₂O)₂]²⁺.", "B3LYP-D4": 1.93}, {"member": "Ga", "note": "In [Ga(C₆H₁₂NO₄)(H₂O)₂]²⁺.", "B3LYP-D4": 1.927}, {"member": "Ru", "note": "In [Ru(C₆H₁₂NO₄)(H₂O)₂]²⁺.", "B3LYP-D4": 1.97}, {"member": "In", "note": "In [In(C₆H₁₂NO₄)(H₂O)₃]²⁺.", "B3LYP-D4": 2.17}, {"member": "Ce", "note": "In [Ce(C₆H₁₂NO₄)(H₂O)₄]²⁺.", "B3LYP-D4": 2.372}]}]}